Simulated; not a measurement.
{"molecule": "Mg(NCO)2", "what": "The cross section and rate for the ionisation of bis(isocyanato)magnesium by electrons, with its polarisability, in the gas", "formula": "C2MgN2O2", "ligands": {"NCO": "isocyanato"}, "about": "Each species is calculated as one molecule in vacuum, in its lowest form found. Molecules are chosen to fill series, and some have never been made.", "series": ["The ions of M(NCO)2, in the gas", "The ions of Mg(NCO)X, in the gas", "The ions of MgX2, in the gas", "The ions of MgCp₂₋ₙ(NCO)ₙ, in the gas", "The ions of MgCl₂₋ₙ(NCO)ₙ, in the gas"], "method": {"structure": "The lowest form found of the neutral, a singlet, from starts that the learned potential OrbMol-v2 proposed. It was relaxed in ωB97X-D3(BJ), in PySCF.", "cross_section": "The binary-encounter-Bethe (BEB) model of Kim and Rudd (Phys. Rev. A 50, 3954), a formula with no fitted constant, on the binding and kinetic energies of Hartree–Fock orbitals from PySCF 2.15.1. Those are in def2-TZVP. The level with the largest share (100%) of the orbital that ωB97X-D3(BJ)'s ion lacks is moved to ωB97M-V's vertical ionisation energy, as is any that lies above that, and the others keep Hartree–Fock's energies, which are often too deep. The rates depend strongly on those levels, so they're rougher than the peak. It's the total over all the ions that a collision gives, but leaves out excitation followed by autoionisation. Orbitals of like energies are listed together. Atoms beyond Ne have that basis uncontracted, and SBKJC core potentials, after Huo and Kim (Chem. Phys. Lett. 319, 576). Ionisation from those cores is left out.", "on_G₀W₀'s_levels": "The same sum, on ωB97X-D3(BJ)'s orbitals in that basis, with their binding energies from PySCF's G₀W₀ (density-fitted, by analytic continuation), and with no level moved. Each estimates a band of the photoelectron spectrum, without spin–orbit coupling, though beyond about 20 eV a real band often breaks up into satellites. Levels that DFT puts deeper than 40 eV only keep DFT's energies, and are marked so. A level's make-up is Löwdin's, in the free atoms' orbitals.", "dipole_and_polarisability": "ωB97M-V without its VV10 term, in PySCF, with all electrons in x2c-TZVPPall and diffuse functions. The polarisability is the electronic part alone, from the dipole in small static fields."}, "checks_against_measurements": ["On 13 measured peak cross sections of main-group molecules (etchants, CO2 and halides of Si, Ga, Ge and Sn), BEB on Hartree–Fock's levels is off by a mean of 1.54 Å² (20.6%), and it misses the limits that were set beforehand (20% in values, 50% in their differences, and 85% of those with the right sign). Its mean signed error is -9.8%, and its largest is 3.71 Å². Its differences between related molecules are 38% off, and 10 of the 11 that are clearly not zero have the right sign. On those 13, BEB on G₀W₀'s levels is off by 22.7%, and misses the limits too. On 7 more (alcohols, oxides of nitrogen and C2H2), which are too few to judge, the two are off by 12.5% and 20.6%, or 16.1% and 19.5% with a rough value for SiMe4.", "The rates, and the cross sections away from the peak, aren't checked.", "On 240 measured photoelectron bands up to 20 eV, of 50 small closed-shell molecules with no metal (matched in order), G₀W₀ is off by a mean of 0.24 eV (1.6%) and at most 1.0 eV, which passes the limit of 3% that was set beforehand. On 58 measured first bands of closed shells, many with heavy atoms, G₀W₀ is off by a mean of 0.15 eV (1.3%) and at most 0.5 eV, which passes the limit of 3% that was set beforehand. Radicals' aren't checked.", "On 16 measured polarisabilities (of hydrides, halides, three metallocenes and OsO4), ωB97M-V is off by a mean of 0.31 Å³ (3.6%), which passes the limit of 6% that was set beforehand, as do its trends. It had no case like this one, so this counts as unchecked."], "vertical_ionisation_energy_eV": {"ωB97M-V": 10.76, "PBE0-D3(BJ)": 10.16, "r²SCAN-D4": 9.78, "B2GP-PLYP-D3(BJ)": 10.59, "CCSD(T)": 10.89}, "Hartree–Fock_orbitals_[binding_eV,kinetic_eV,electrons]": [[11.7, 48.5, 8, "moved to the ionisation energy"], [17.0, 46.3, 8], [17.8, 53.0, 2], [18.3, 53.5, 2], [19.8, 66.3, 4], [33.1, 59.6, 4], [39.2, 74.7, 4], [309.5, 435.9, 4], [423.3, 601.8, 4], [560.2, 794.4, 4]], "BEB_cross_section_Å²": {"12 eV": 0.423, "15 eV": 1.46, "20 eV": 3.3, "30 eV": 6.67, "50 eV": 9.75, "70 eV": 10.7, "100 eV": 10.8, "200 eV": 9.0, "500 eV": 5.51, "1000 eV": 3.4}, "its_peak": {"eV": 86, "Å²": 10.9}, "BEB_rate_coefficient_for_Maxwellian_electrons_m³_per_s": {"kT = 2 eV": {"value": 2.2e-16, "with_the_methods'_highest_and_lowest_ionisation_energies": [2e-16, 4.2e-16]}, "kT = 3 eV": {"value": 1.9e-15, "with_the_methods'_highest_and_lowest_ionisation_energies": [1.8e-15, 2.9e-15]}, "kT = 5 eV": {"value": 1.2e-14, "with_the_methods'_highest_and_lowest_ionisation_energies": [1.2e-14, 1.7e-14]}, "kT = 10 eV": {"value": 6.7e-14, "with_the_methods'_highest_and_lowest_ionisation_energies": [6.6e-14, 8.1e-14]}}, "on_G₀W₀'s_levels": {"G₀W₀_levels_[binding_eV,kinetic_eV,electrons,make-up]": [[11.0, 51.7, 8, "58% N 2p, 39% O 2p"], [15.5, 45.6, 8, "42% O 2p, 38% C 2p"], [15.9, 55.5, 2, "55% N 2p, 22% O 2p"], [16.4, 58.8, 2, "41% O 2p, 33% N 2p"], [17.3, 68.2, 2, "48% O 2p"], [17.5, 60.1, 2, "31% N 2p, 29% O 2p"], [28.3, 61.2, 4, "46% N 2s, 28% C 2p"], [33.4, 75.9, 4, "56% O 2s"], [282.7, 435.2, 4, "99% C 1s", "DFT's"], [391.9, 601.3, 4, "100% N 1s", "DFT's"], [523.6, 793.7, 4, "100% O 1s", "DFT's"]], "BEB_cross_section_Å²": {"12 eV": 0.296, "15 eV": 1.24, "20 eV": 3.57, "30 eV": 7.19, "50 eV": 10.5, "70 eV": 11.6, "100 eV": 11.6, "200 eV": 9.67, "500 eV": 5.91, "1000 eV": 3.64}, "its_peak": {"eV": 85, "Å²": 11.7}, "BEB_rate_coefficient_for_Maxwellian_electrons_m³_per_s": {"kT = 2 eV": 1.9e-16, "kT = 3 eV": 1.8e-15, "kT = 5 eV": 1.3e-14, "kT = 10 eV": 7.2e-14}, "agreement": "Its first level, at 10.98 eV, is 2% above ωB97M-V's vertical ionisation energy. Its peak is 8% above that on Hartree–Fock's levels, and its rate at kT = 3 eV is 6% below theirs."}, "in_ωB97M-V": {"dipole_moment_D": 0.0, "mean_polarisability_Å³": 8.88}, "atoms_in_ωB97X-D3(BJ)_Å": "Mg 0.000 0.000 0.000; O 1.281 0.290 -4.027; C 0.928 0.213 -2.912; N 0.567 0.134 -1.773; O -1.281 -0.289 4.027; C -0.928 -0.213 2.912; N -0.567 -0.134 1.773", "run_times": ["ωB97X-D3(BJ) relaxations of a neutral species, with its vibrations, and its single points in four functionals and with spin–orbit coupling, and its ions at that structure, its Hartree–Fock orbitals and its dipole in small fields, in PySCF (7 atoms): 472 s on 4 vCPUs (AMD EPYC).", "ωB97X-D3(BJ) single points of a neutral and its cation, with the neutral's Hartree–Fock orbitals and G0W0 levels, in PySCF (7 atoms): 33 s on 4 vCPUs (Intel Xeon)."]}